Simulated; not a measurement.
{"material": "amorphous SiO₂/largely crystalline HfO₂ with an oxide layer of Al", "family": "dipole layers between amorphous silica and largely crystalline hafnia", "design": {"dopant": "Al", "codopant": null, "share": 50}, "added_cations_1e14_per_cm2": {"Al": 7.26}, "method": "Learned potentials made this structure. NEP89 quenched the two films, and PET-MAD relaxed them, and then, with every mass set to 25 u, melted the middle of the stack at 5000 K, held it at 3200 K for 4.5 ps, cooled it to 1400 K in 9 ps and then to 100 K, and relaxed it. r²SCAN at 500 eV (PAW, Γ point, dipole correction) then relaxed it for up to 12 steps, towards 0.12 eV/Å. Atoms tagged 0 stayed where the potentials put them, and those tagged 2 moved as one body. The undoped stacks' and crystalline oxides' values were calculated beforehand in the DFT code, with the same PAW files. A threshold shift is the vacuum step of a blank, which is the same stack with a layer of HfO₂, less this stack's.", "check_against_measurements": "This method missed its check: for six elements, differences between mean shifts were 0.32 V off, where 0.25 was allowed and predicting no change gives 0.44. That supports a large change's direction, and not its size. The other quantities are unchecked. Measured with Al alone, in other stacks: +40 mV for each 10¹⁴/cm² (Suarez-Segovia et al., IEEE Electron Device Letters), and +0.12 V for 0.56 nm of its oxide (Zheng et al., IEEE Transactions on Electron Devices, 2022).", "limits": "There is no silicon channel, gate metal or fixed charge, and the layer was put at the interface by hand. The potentials have no explicit long-range electrostatics. PET-MAD's energies favour large dipoles more than r²SCAN's do, so it probably exaggerates differences between layers. The slab's free faces can set its gap. The melt's height is fixed by an assumed volume for each oxide, which the added thickness mostly repeats.", "note": "This is one small glass. Its step scatters from glass to glass by 0.6 to 1.2 V, depending on the layer, so only the mean of many is a prediction. A state's shares are as the DFT code divides it among the atoms, and another division would give other shares.", "zero_of_the_shifts": "The blank only adds HfO₂ to HfO₂, which should shift nothing, yet its vacuum step lies 0.26 ± 0.05 V from that of the stack with no layer, for an unknown cause. So the zero of these shifts is unsure by about that much, and those from the blank were mostly more negative than the measured ones.", "threshold_shift_of_all_cells_V": {"mean": 0.183, "standard_error": 0.08, "cells": 128, "mean_from_the_stack_with_no_layer": 0.448}, "r2SCAN": {"vacuum_step_hafnia_less_silica_eV": -2.364, "slab_gap_eV": 3.955, "highest_filled_state_shares": {"Si": 0.03, "O": 0.95, "Hf": 0.01, "Al": 0.0}, "lowest_empty_state_shares": {"Si": 0.01, "O": 0.39, "Hf": 0.59, "Al": 0.01}, "threshold_shift_V": 0.432, "largest_force_left_eV_per_angstrom": 0.165, "dopants": {"Al": {"effective_coordination_number": 4.05, "oxygen_bond_angstrom": 1.795, "share_of_its_oxygens_on_Si": 0.27, "share_of_its_oxygens_on_Hf": 0.73}}, "Si_O_Si_bridges": 39, "oxygens_on_one_Si": 18, "O_O_bonds": 0}, "structure_from_the_learned_potentials": {"cell_angstrom": [10.5, 10.5, 29.0], "elements": "Si O O O O Si Si O O O Si O Si O O Si Si O Si Si O O O O O O O Si O O Si O O O O O O O Si O Si Si O O Si O Si O O O O Si O O O O Si O O O Si O O Si O O Si O O Si Si Si O Hf Hf O O O O O O O O Hf O Hf O O O O O Hf O Hf O Hf O O O O O Hf Hf O O Hf Hf O O O O O Hf Hf O O O O Hf Hf O O O O Hf Hf O O O O Hf Hf O O Hf Hf O Hf Hf O O O Hf O O O Al O Al Al O O Al Al O O O Al O O O Al Al O", "tags": "00000101101101110010101010110010110000110110010101101101111000011010010022122212111111222121212112212111221211122211112212211211122222211221221111111111111111111111", "positions_angstrom": [[2.89, 8.423, 6.063], [7.888, 6.806, 6.411], [8.286, 2.009, 7.389], [9.665, 8.575, 5.915], [4.387, 8.602, 5.487], [6.799, 2.634, 16.497], [6.776, 9.222, 8.944], [4.218, 3.594, 9.887], [9.276, 3.749, 13.037], [8.072, 8.752, 8.08], [1.136, 0.327, 13.033], [9.819, 5.851, 11.234], [1.938, 3.24, 7.13], [7.206, 10.475, 9.889], [7.951, 7.043, 14.502], [8.657, 5.343, 10.204], [1.843, 8.073, 8.604], [3.144, 2.26, 6.65], [9.301, 7.173, 15.355], [1.388, 6.0, 6.604], [5.974, 2.082, 10.825], [4.971, 0.527, 5.897], [3.612, 8.727, 12.132], [1.742, 9.541, 5.705], [8.455, 3.753, 10.492], [8.966, 5.626, 8.599], [7.187, 5.939, 10.625], [6.496, 7.558, 14.093], [0.643, 9.047, 8.063], [0.4, 2.81, 6.826], [0.674, 1.269, 10.326], [2.182, 4.626, 6.367], [4.503, 6.514, 11.024], [8.162, 2.262, 15.671], [7.006, 9.18, 5.652], [5.868, 2.868, 6.342], [1.496, 6.551, 8.136], [10.315, 5.756, 6.307], [3.134, 7.408, 11.369], [6.134, 8.153, 9.924], [8.16, 8.385, 6.486], [6.876, 0.817, 11.252], [8.222, 1.478, 11.883], [10.125, 0.452, 6.435], [8.85, 5.644, 6.976], [2.276, 1.562, 10.161], [0.329, 9.528, 6.525], [2.23, 7.977, 10.145], [4.987, 1.571, 8.401], [0.042, 2.501, 11.138], [2.319, 6.386, 12.323], [9.874, 1.693, 7.407], [0.7, 0.062, 11.453], [6.4, 7.637, 12.487], [2.157, 7.042, 5.627], [5.449, 6.443, 14.605], [6.07, 7.013, 11.03], [2.236, 3.91, 11.41], [9.562, 8.702, 15.92], [5.635, 9.435, 7.817], [4.702, 1.822, 6.809], [6.578, 3.609, 8.703], [3.113, 8.473, 7.68], [9.07, 2.852, 11.688], [0.18, 1.446, 13.707], [1.97, 3.516, 8.714], [2.682, 3.15, 10.091], [10.328, 1.296, 8.891], [8.047, 4.34, 6.512], [5.476, 2.712, 9.459], [7.188, 3.207, 7.233], [5.518, 9.542, 6.204], [3.449, 2.156, 21.685], [10.448, 0.685, 23.078], [0.069, 5.286, 13.05], [6.945, 2.155, 21.69], [5.194, 4.643, 23.455], [5.2, 7.084, 23.506], [5.735, 3.568, 15.708], [5.201, 9.892, 23.451], [8.577, 8.942, 19.868], [4.649, 0.964, 14.876], [10.492, 8.521, 18.502], [3.296, 4.525, 19.264], [2.764, 0.931, 13.136], [1.764, 4.467, 16.17], [10.446, 4.683, 21.498], [10.443, 7.407, 21.693], [10.454, 9.934, 21.494], [8.67, 3.558, 19.884], [1.701, 9.89, 23.449], [4.402, 9.989, 13.348], [3.446, 4.684, 21.499], [3.74, 9.892, 19.437], [10.447, 2.158, 21.692], [8.594, 7.966, 17.965], [9.052, 0.859, 19.306], [3.447, 7.404, 21.695], [8.695, 4.643, 23.453], [0.333, 2.777, 17.455], [6.951, 7.403, 21.687], [10.077, 2.296, 15.383], [2.049, 1.471, 17.384], [2.22, 8.496, 19.646], [1.701, 1.831, 23.501], [3.45, 0.685, 23.076], [5.293, 10.041, 16.298], [8.693, 7.087, 23.513], [2.245, 2.53, 15.503], [3.551, 0.112, 17.526], [9.145, 6.44, 16.794], [3.453, 9.929, 21.494], [6.947, 5.937, 23.082], [8.695, 3.273, 21.98], [7.225, 6.638, 18.738], [1.153, 0.698, 19.139], [5.182, 8.519, 19.822], [0.692, 0.467, 16.283], [6.946, 0.687, 23.081], [8.696, 8.523, 21.978], [5.129, 3.525, 19.882], [1.694, 4.639, 23.454], [8.701, 9.896, 23.446], [5.296, 0.619, 19.635], [6.757, 4.594, 19.329], [1.696, 8.52, 21.977], [1.726, 4.59, 13.972], [7.007, 9.273, 17.758], [1.097, 9.495, 13.931], [5.195, 1.836, 23.508], [5.196, 3.275, 21.98], [5.2, 8.521, 21.979], [1.691, 7.082, 23.507], [6.948, 9.933, 21.497], [10.442, 5.935, 23.083], [7.13, 0.006, 19.411], [10.46, 6.747, 14.348], [1.698, 3.273, 21.978], [3.444, 5.935, 23.085], [2.988, 3.374, 17.662], [8.695, 1.836, 23.507], [6.948, 4.681, 21.499], [10.314, 2.566, 19.356], [7.178, 3.544, 17.782], [1.619, 3.366, 19.908], [3.389, 5.724, 15.788], [3.495, 2.184, 14.282], [5.998, 0.018, 12.317], [5.558, 7.329, 18.561], [0.75, 9.301, 15.631], [1.825, 8.081, 16.563], [6.27, 1.172, 17.035], [1.51, 7.581, 18.282], [10.282, 9.998, 19.591], [3.769, 9.004, 15.028], [4.127, 3.828, 13.681], [6.224, 9.054, 14.712], [3.479, 7.548, 15.972], [4.681, 8.083, 17.218], [10.412, 4.238, 15.474], [1.937, 5.84, 18.218], [4.848, 4.864, 15.019], [2.926, 4.761, 12.716], [4.887, 5.745, 18.829]]}, "structure_after_r2SCAN": {"cell_angstrom": [10.5, 10.5, 29.0], "elements": "Si O O O O Si Si O O O Si O Si O O Si Si O Si Si O O O O O O O Si O O Si O O O O O O O Si O Si Si O O Si O Si O O O O Si O O O O Si O O O Si O O Si O O Si O O Si Si Si O Hf Hf O O O O O O O O Hf O Hf O O O O O Hf O Hf O Hf O O O O O Hf Hf O O Hf Hf O O O O O Hf Hf O O O O Hf Hf O O O O Hf Hf O O O O Hf Hf O O Hf Hf O Hf Hf O O O Hf O O O Al O Al Al O O Al Al O O O Al O O O Al Al O", "tags": "00000101101101110010101010110010110000110110010101101101111000011010010022122212111111222121212112212111221211122211112212211211122222211221221111111111111111111111", "positions_angstrom": [[2.89, 8.423, 6.063], [7.888, 6.806, 6.411], [8.286, 2.009, 7.389], [9.665, 8.575, 5.915], [4.387, 8.602, 5.487], [6.383, 2.753, 16.429], [6.776, 9.222, 8.944], [4.22, 3.603, 9.911], [8.978, 3.565, 13.079], [8.072, 8.752, 8.08], [0.934, 0.381, 12.972], [9.602, 5.787, 11.313], [1.938, 3.24, 7.13], [7.166, 10.519, 9.822], [7.509, 7.009, 14.888], [8.552, 5.279, 10.163], [1.843, 8.073, 8.604], [3.144, 2.26, 6.65], [9.006, 7.294, 15.414], [1.388, 6.0, 6.604], [5.978, 2.103, 10.828], [4.971, 0.527, 5.897], [3.682, 8.878, 11.942], [1.742, 9.541, 5.705], [8.417, 3.681, 10.449], [8.966, 5.626, 8.599], [7.062, 5.824, 10.55], [6.197, 7.57, 14.12], [0.643, 9.047, 8.063], [0.4, 2.81, 6.826], [0.659, 1.315, 10.312], [2.182, 4.626, 6.367], [4.473, 6.589, 10.896], [7.688, 2.361, 15.518], [7.006, 9.18, 5.652], [5.868, 2.868, 6.342], [1.496, 6.551, 8.136], [10.315, 5.756, 6.307], [3.165, 7.495, 11.331], [6.251, 8.18, 10.004], [8.16, 8.385, 6.486], [6.835, 0.792, 11.206], [8.225, 1.358, 11.81], [10.125, 0.452, 6.435], [8.85, 5.644, 6.976], [2.267, 1.627, 10.232], [0.329, 9.528, 6.525], [2.161, 7.98, 10.155], [4.987, 1.571, 8.401], [0.016, 2.535, 11.154], [2.461, 6.618, 12.468], [9.874, 1.693, 7.407], [0.611, 0.075, 11.386], [6.407, 7.456, 12.526], [2.157, 7.042, 5.627], [5.046, 6.544, 14.578], [6.05, 6.974, 11.009], [2.14, 4.087, 11.297], [9.108, 8.894, 15.819], [5.635, 9.435, 7.817], [4.702, 1.822, 6.809], [6.578, 3.609, 8.703], [3.113, 8.473, 7.68], [8.999, 2.761, 11.638], [-0.076, 1.474, 13.602], [1.97, 3.516, 8.714], [2.672, 3.214, 10.096], [10.328, 1.296, 8.891], [8.047, 4.34, 6.512], [5.466, 2.72, 9.455], [7.188, 3.207, 7.233], [5.518, 9.542, 6.204], [2.976, 2.426, 21.482], [9.975, 0.955, 22.875], [-0.433, 5.3, 13.203], [6.472, 2.425, 21.486], [4.721, 4.913, 23.252], [4.727, 7.354, 23.302], [5.23, 3.641, 15.712], [4.728, 10.162, 23.248], [8.096, 9.225, 19.662], [4.446, 1.119, 14.795], [10.067, 8.837, 18.369], [2.85, 4.772, 19.078], [2.532, 1.009, 13.112], [1.314, 4.617, 16.043], [9.973, 4.953, 21.294], [9.97, 7.677, 21.489], [9.981, 10.204, 21.29], [8.223, 3.839, 19.703], [1.228, 10.159, 23.246], [4.269, 10.135, 13.235], [2.973, 4.954, 21.296], [3.267, 10.095, 19.244], [9.974, 2.428, 21.488], [8.186, 8.196, 17.854], [8.573, 1.14, 19.1], [2.974, 7.674, 21.492], [8.222, 4.913, 23.25], [-0.09, 3.037, 17.208], [6.478, 7.672, 21.483], [9.585, 2.461, 15.09], [1.593, 1.66, 17.197], [1.76, 8.712, 19.484], [1.228, 2.101, 23.298], [2.976, 0.955, 22.873], [4.91, 10.146, 16.192], [8.22, 7.357, 23.309], [1.882, 2.698, 15.351], [3.12, 0.329, 17.335], [9.151, 6.666, 16.912], [2.98, 10.199, 21.291], [6.474, 6.207, 22.879], [8.222, 3.543, 21.777], [6.809, 6.835, 18.525], [0.677, 0.982, 18.972], [4.726, 8.743, 19.628], [0.222, 0.659, 16.143], [6.473, 0.957, 22.877], [8.223, 8.793, 21.774], [4.686, 3.757, 19.679], [1.221, 4.909, 23.25], [8.228, 10.166, 23.242], [4.792, 0.835, 19.505], [6.32, 4.823, 19.138], [1.223, 8.79, 21.774], [1.325, 4.761, 13.847], [6.508, 9.393, 17.581], [0.814, 9.562, 13.872], [4.722, 2.106, 23.304], [4.723, 3.545, 21.777], [4.727, 8.791, 21.775], [1.218, 7.352, 23.304], [6.474, 10.203, 21.294], [9.969, 6.205, 22.88], [6.619, 0.293, 19.138], [10.062, 6.956, 14.279], [1.225, 3.543, 21.774], [2.971, 6.205, 22.882], [2.524, 3.589, 17.51], [8.222, 2.106, 23.304], [6.475, 4.95, 21.295], [9.852, 2.85, 19.117], [6.828, 3.749, 17.618], [1.142, 3.633, 19.709], [2.931, 5.883, 15.692], [3.219, 2.295, 14.237], [5.955, 0.023, 12.285], [5.149, 7.555, 18.38], [0.306, 9.489, 15.524], [1.4, 8.296, 16.422], [5.95, 1.296, 17.104], [1.026, 7.802, 18.124], [9.801, 10.307, 19.409], [3.445, 9.168, 14.864], [3.756, 3.95, 13.663], [5.892, 9.115, 14.604], [3.031, 7.729, 15.793], [4.207, 8.263, 17.065], [9.922, 4.438, 15.257], [1.505, 6.075, 18.099], [4.416, 4.987, 15.0], [2.616, 4.912, 12.679], [4.471, 5.974, 18.652]]}, "run_times": ["melt and quench of 2 cells with the learned potential PET-MAD, 64 runs (164 atoms): 2,243 to 5,578 s each on 4 vCPUs (AMD EPYC, Intel Xeon).", "r²SCAN relaxation, 128 runs (164 atoms): 92 to 671 s each on 16 vCPUs (AMD EPYC, Intel Xeon).", "HSE06 single point, 4 runs (164 atoms): 344 to 856 s each on 16 vCPUs (AMD EPYC, Intel Xeon)."]}